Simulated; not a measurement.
{"material": "amorphous Zn₄₈In₃₅Ga₁₇ oxide", "family": "amorphous oxide semiconductors", "design": {"base": "Zn", "second": "In", "second_percent": 35, "third": "Ga", "third_percent": 17, "fourth": null, "fourth_percent": 0}, "nominal_atomic_percent": {"Ga": 7.52, "In": 15.49, "O": 55.75, "Zn": 21.24}, "method": "One cell of this glass, which learned potentials quenched from the melt and DFT then relaxed. One cell's values scatter about the glass's. Springs kept the hot anions from pairing. So fast a quench leaves more disorder than a real glass has, and the composition may really crystallise or unmix. VASP then calculated the cells in r²SCAN+rVV10 at one k-point, without spin. A cell counts as relaxed if no force is over 0.15 eV/Å. A learned potential proposes how the ions follow a strain or a field, and directions in which it slides are pinned. That can leave one cell's modulus a fifth too high. The moduli are Voigt's averages, an upper bound. Neighbours are counted within 1.32 times the cation's usual distance to its three nearest anions, and their means are over the cations. The mean bond length averages each kind of bond's median. The formation energy is from the elements' crystals and molecules, whose runs had their own cutoff and k-meshes, with no correction. The electrons' responses are plain r²SCAN's. The spectrum is of independent electrons on a finer mesh, with the empty bands raised by HSE06's shift. Tauc's line is fitted where α is 30,000 to 200,000 per cm, and no gap is given where it ends well below the cells' lowest transitions. The index is at 633 nm, from ε∞ in a finite field, with that spectrum's dispersion.", "check_against_measurements": {"summary": "Against measurements on dense films and bulk glasses of oxides and oxynitrides, this method's mean error, and its root-mean-square error in a change, were: density 1% low and 5% (45 cases); Young's modulus 18% low and 21% (29 cases); index 1% high and 3% (34 cases); dielectric constant κ 3% low and 37% (76 cases); Tauc gap 13% low and 23% (31 cases, and 1 with no value). Over amorphous materials of all sorts, they were 1% high and 2% for 50 bond lengths, and 1% high and 13% for 53 coordination numbers. No formation energy or thermal conductivity was compared.", "properties": {"density": {"bar": "met", "least_change_taken_as_resolved": "12%"}, "Young's modulus": {"bar": "missed, with an error in a change of 21% (23% among films), against a bar of 11% and 64% for predicting no change", "least_change_taken_as_resolved": "26%"}, "refractive index": {"bar": "missed, with an error in a change of 4.1% among films, against a bar of 3.5% and 19% for predicting no change", "least_change_taken_as_resolved": "7%"}, "dielectric constant κ": {"bar": "missed, with an error in a change of 37% (45% among films), against a bar of 15% and 90% for predicting no change", "least_change_taken_as_resolved": "57%"}, "mean bond length": {"bar": "missed, with an error in a change of 2.7% among films, against a bar of 2% and 22% for predicting no change", "least_change_taken_as_resolved": "4%"}, "mean coordination number": {"bar": "missed, with an error in a change of 13% (15% among films), against a bar of 10% and 69% for predicting no change", "least_change_taken_as_resolved": "17%"}}}, "atoms_in_the_cell": {"Ga": 7, "In": 15, "O": 54, "Zn": 21}, "density_g_per_cm3": 5.974, "youngs_modulus_gpa": 97.479, "mean_coordination": 4.698, "mean_bond_length_angstrom": 2.034, "formation_energy_ev_per_atom": -1.71, "bulk_modulus_gpa": 104.948, "shear_modulus_gpa": 36.232, "failures": [], "structure_from_the_learned_potential": {"cubic_cell_side_angstrom": 10.775, "positions_angstrom": {"Ga": [[9.235, 1.823, 7.537], [10.279, 1.824, 10.449], [3.562, 3.858, 10.27], [0.357, 7.796, 3.191], [7.577, 7.183, 7.535], [9.835, 10.125, 1.147], [4.482, 2.745, 2.491]], "In": [[3.832, 1.644, 7.4], [1.548, 2.108, 2.361], [9.323, 9.648, 6.118], [3.775, 10.557, 3.742], [1.08, 10.042, 8.802], [8.495, 6.218, 1.381], [6.265, 5.192, 3.489], [9.057, 2.459, 2.662], [2.166, 9.007, 0.925], [6.441, 10.728, 1.215], [6.805, 3.082, 0.69], [6.428, 8.765, 4.539], [10.533, 6.982, 8.966], [5.378, 7.752, 1.514], [2.78, 6.686, 9.624]], "O": [[0.111, 4.557, 5.487], [0.078, 8.636, 1.552], [10.541, 8.93, 4.546], [7.145, 3.884, 9.582], [8.952, 6.116, 8.066], [1.236, 8.157, 9.833], [8.151, 9.691, 0.622], [5.878, 1.347, 10.49], [4.574, 6.329, 3.01], [3.481, 2.308, 9.372], [3.39, 7.329, 0.797], [3.941, 7.898, 8.215], [4.345, 8.612, 5.189], [7.147, 7.224, 3.135], [1.034, 2.483, 0.379], [7.914, 0.697, 8.195], [5.532, 9.56, 2.81], [9.872, 5.584, 10.662], [5.215, 3.465, 4.104], [3.56, 1.2, 1.971], [2.456, 2.92, 6.408], [3.272, 5.591, 5.825], [7.704, 4.375, 2.136], [6.707, 6.594, 0.348], [4.783, 3.807, 0.969], [1.738, 6.567, 3.392], [2.254, 9.323, 2.998], [2.382, 10.538, 10.384], [2.245, 10.732, 7.175], [5.12, 9.433, 0.19], [9.828, 6.428, 3.078], [7.526, 5.101, 5.145], [2.818, 3.732, 3.027], [5.757, 2.515, 7.126], [1.852, 1.05, 4.202], [6.322, 1.731, 2.399], [2.264, 4.962, 0.278], [8.428, 3.41, 7.142], [10.389, 0.626, 2.388], [7.162, 8.627, 8.553], [1.358, 5.825, 8.303], [8.717, 2.05, 0.666], [7.494, 10.409, 5.317], [10.161, 2.724, 8.881], [10.29, 0.774, 6.48], [8.313, 2.343, 4.516], [10.772, 3.663, 2.502], [6.23, 5.92, 7.564], [10.062, 9.01, 8.024], [10.282, 10.755, 10.157], [4.944, 10.607, 7.873], [4.866, 0.815, 5.159], [8.007, 7.871, 5.857], [4.253, 5.208, 9.18]], "Zn": [[1.515, 4.74, 6.778], [4.332, 6.194, 7.277], [3.425, 3.816, 4.936], [0.441, 4.37, 0.58], [3.015, 5.594, 2.0], [6.405, 0.332, 6.736], [5.357, 9.063, 9.117], [9.136, 3.871, 5.405], [6.559, 2.066, 8.836], [6.667, 4.179, 6.718], [6.129, 5.571, 9.602], [8.478, 9.865, 9.294], [1.278, 1.391, 6.027], [3.915, 0.852, 10.63], [8.611, 6.613, 4.54], [8.955, 4.347, 8.91], [6.45, 1.788, 4.455], [0.582, 5.01, 3.731], [0.665, 10.406, 3.752], [3.71, 9.372, 6.889], [3.369, 7.05, 4.47]]}}, "structure_relaxed_by_dft": {"cubic_cell_side_angstrom": 10.732, "positions_angstrom": {"Ga": [[9.2, 1.828, 7.508], [10.252, 1.813, 10.406], [3.528, 3.806, 10.225], [0.413, 7.774, 3.18], [7.534, 7.157, 7.489], [9.791, 10.071, 1.146], [4.486, 2.71, 2.499]], "In": [[3.829, 1.614, 7.316], [1.551, 2.091, 2.341], [9.269, 9.625, 6.096], [3.728, 10.499, 3.739], [1.07, 10.012, 8.756], [8.476, 6.246, 1.379], [6.263, 5.168, 3.477], [9.002, 2.455, 2.663], [2.154, 8.974, 0.914], [6.409, 10.697, 1.223], [6.786, 3.09, 0.683], [6.395, 8.739, 4.516], [10.481, 6.973, 8.921], [5.361, 7.73, 1.507], [2.756, 6.64, 9.606]], "O": [[0.12, 4.537, 5.47], [0.061, 8.566, 1.52], [10.502, 8.872, 4.561], [7.126, 3.886, 9.538], [8.93, 6.099, 7.985], [1.234, 8.129, 9.788], [8.097, 9.625, 0.637], [5.881, 1.352, 10.451], [4.587, 6.307, 3.009], [3.488, 2.269, 9.294], [3.383, 7.299, 0.804], [3.897, 7.857, 8.196], [4.32, 8.586, 5.164], [7.147, 7.225, 3.092], [1.066, 2.465, 0.361], [7.889, 0.685, 8.167], [5.487, 9.533, 2.805], [9.817, 5.572, 10.597], [5.214, 3.451, 4.114], [3.56, 1.161, 1.968], [2.445, 2.918, 6.389], [3.246, 5.564, 5.804], [7.695, 4.377, 2.119], [6.688, 6.595, 0.326], [4.762, 3.791, 0.972], [1.768, 6.515, 3.372], [2.194, 9.261, 3.0], [2.338, 10.524, 10.352], [2.222, 10.688, 7.128], [5.06, 9.427, 0.197], [9.824, 6.4, 3.066], [7.511, 5.114, 5.127], [2.818, 3.702, 3.016], [5.749, 2.488, 7.065], [1.844, 1.048, 4.179], [6.33, 1.734, 2.411], [2.25, 4.935, 0.287], [8.391, 3.413, 7.124], [10.336, 0.622, 2.39], [7.117, 8.606, 8.507], [1.334, 5.786, 8.29], [8.688, 2.051, 0.658], [7.448, 10.407, 5.27], [10.165, 2.722, 8.833], [10.244, 0.775, 6.434], [8.287, 2.333, 4.522], [10.73, 3.631, 2.485], [6.189, 5.899, 7.523], [10.02, 8.974, 7.98], [10.225, 10.699, 10.111], [4.913, 10.55, 7.858], [4.784, 0.823, 5.165], [7.958, 7.872, 5.817], [4.226, 5.168, 9.139]], "Zn": [[1.512, 4.707, 6.773], [4.291, 6.149, 7.262], [3.421, 3.802, 4.919], [0.424, 4.356, 0.57], [3.038, 5.55, 1.997], [6.4, 0.288, 6.758], [5.311, 9.012, 9.09], [9.105, 3.873, 5.389], [6.526, 2.081, 8.789], [6.632, 4.164, 6.675], [6.099, 5.562, 9.558], [8.434, 9.824, 9.28], [1.257, 1.419, 5.995], [3.933, 0.801, 10.551], [8.61, 6.618, 4.515], [8.945, 4.352, 8.883], [6.422, 1.759, 4.495], [0.591, 4.981, 3.71], [0.625, 10.379, 3.782], [3.666, 9.319, 6.865], [3.365, 7.015, 4.46]]}}, "run_times": ["melt and quench on the learned potential PET-MAD-S 1.6 (with VASP's single points, to correct its pressure), 6 runs (97 to 104 atoms): 2,129 to 3,747 s each on 16 vCPUs (AMD EPYC, Intel Xeon).", "r²SCAN+rVV10 relaxation in VASP, 6 runs (97 to 104 atoms): 2,133 to 5,333 s each on 16 vCPUs (AMD EPYC, Intel Xeon).", "r²SCAN response to a field in VASP, 4 runs (97 to 104 atoms): 1,564 to 3,548 s each on 16 vCPUs (AMD EPYC, Intel Xeon).", "r²SCAN response to a field in VASP (again, by damped steps, as the Born charges had missed their sum rule) (97 atoms): 2,666 s on 16 vCPUs (Intel Xeon).", "r²SCAN+rVV10 force constants in VASP, 4 runs (97 to 104 atoms): 1,291 to 2,313 s each on 16 vCPUs (AMD EPYC).", "r²SCAN+rVV10 elastic constants in VASP, 6 runs (97 to 104 atoms): 2,077 to 3,562 s each on 16 vCPUs (AMD EPYC).", "HSE06 levels in VASP, 4 runs (97 to 104 atoms): 349 to 511 s each on 16 vCPUs (AMD EPYC).", "r²SCAN optical spectrum in VASP, 4 runs (97 to 104 atoms): 1,413 to 2,439 s each on 16 vCPUs (AMD EPYC)."]}